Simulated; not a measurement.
{"formula": "SrO3", "space_group": "Aea2", "property": "Raman spectrum", "method": {"name": "harmonic modes at Γ, from force constants, Born charges and Raman tensors by perturbation theory in r²SCAN, with Placzek's formula for a powder's areas at 532 nm and 300 K, off resonance", "program": "The DFT code, with our own scripts for the modes, their symmetries and their areas", "known_error": "In our tests on 40 insulators, half of 110 measured Raman lines were met within 1.4%, and nine in ten within 7%; the line of largest area was the one that is measured strongest in 8 of 10 crystals (whose spectra we took from memory), and no efficiency was set against a measured one."}, "notes": ["Strongest means of largest area. Widths aren't calculated, and a narrow line may stand taller.", "Only a few kinds of bond are examined in naming a mode's motion, so it may also stretch others.", "Polar modes are given at their transverse frequencies, with only the Raman area that is scattered within about 15 cm⁻¹ of those. Their longitudinal and oblique waves scatter at other frequencies, and are left out of the lines, the total and the shares.", "Stability away from Γ wasn't calculated.", "The remaining notes are on the crystal's structure and ground state.", "The gap in r²SCAN is typically 20 to 30% too narrow, by our tests."], "caution": "Some of these results are doubtful; see the notes after them.", "values": {"lines_allowed_by_symmetry": 21, "strongest_line_cm-1": 917, "strongest_line_percent_of_area": 25, "strongest_line_efficiency_1e-9_per_cm_per_sr": 93, "total_efficiency_1e-9_per_cm_per_sr": 370, "lines": [{"frequency_cm-1": 63, "symmetry": "B1", "area_percent_of_strongest": 1, "kinetic_energy_and_motion": "O 52%, Sr 48%"}, {"frequency_cm-1": 111, "symmetry": "A2", "area_percent_of_strongest": 1, "kinetic_energy_and_motion": "Sr 77%, O 23%"}, {"frequency_cm-1": 126, "symmetry": "B2", "area_percent_of_strongest": 7, "kinetic_energy_and_motion": "O 81%, Sr 19%"}, {"frequency_cm-1": 128, "symmetry": "B1", "area_percent_of_strongest": 11, "kinetic_energy_and_motion": "Sr 51%, O 49%"}, {"frequency_cm-1": 150, "symmetry": "B2", "area_percent_of_strongest": 16, "kinetic_energy_and_motion": "Sr 63%, O 37%"}, {"frequency_cm-1": 161, "symmetry": "B1", "area_percent_of_strongest": 29, "kinetic_energy_and_motion": "O 90%"}, {"frequency_cm-1": 163, "symmetry": "B2", "area_percent_of_strongest": 20, "kinetic_energy_and_motion": "O 64%, Sr 36%"}, {"frequency_cm-1": 208, "symmetry": "A1", "area_percent_of_strongest": 1, "kinetic_energy_and_motion": "O 66%, Sr 34%; shifts O₃ groups"}, {"frequency_cm-1": 218, "symmetry": "A2", "area_percent_of_strongest": 4, "kinetic_energy_and_motion": "O 80%, Sr 20%; shifts O₃ groups"}, {"frequency_cm-1": 265, "symmetry": "B2", "area_percent_of_strongest": 3, "kinetic_energy_and_motion": "O 96%; turns O₃ groups"}, {"frequency_cm-1": 274, "symmetry": "B1", "area_percent_of_strongest": 3, "kinetic_energy_and_motion": "O 84%, Sr 16%; turns O₃ groups"}, {"frequency_cm-1": 300, "symmetry": "A1", "area_percent_of_strongest": 46, "kinetic_energy_and_motion": "O 100%; turns O₃ groups"}, {"frequency_cm-1": 315, "symmetry": "B2", "area_percent_of_strongest": 2, "kinetic_energy_and_motion": "O 86%"}, {"frequency_cm-1": 323, "symmetry": "B1", "area_percent_of_strongest": "<1", "kinetic_energy_and_motion": "O 89%"}, {"frequency_cm-1": 327, "symmetry": "A2", "area_percent_of_strongest": 4, "kinetic_energy_and_motion": "O 98%; turns O₃ groups"}, {"frequency_cm-1": 544, "symmetry": "A2", "area_percent_of_strongest": 35, "kinetic_energy_and_motion": "O 100%; bends O₃ groups"}, {"frequency_cm-1": 554, "symmetry": "A1", "area_percent_of_strongest": 35, "kinetic_energy_and_motion": "O 100%; bends O₃ groups"}, {"frequency_cm-1": 740, "symmetry": "B2", "area_percent_of_strongest": 19, "kinetic_energy_and_motion": "O 100%; stretches O–O antisymmetrically"}, {"frequency_cm-1": 743, "symmetry": "B1", "area_percent_of_strongest": 14, "kinetic_energy_and_motion": "O 100%; stretches O–O antisymmetrically"}, {"frequency_cm-1": 910, "symmetry": "A2", "area_percent_of_strongest": 41, "kinetic_energy_and_motion": "O 100%; stretches O–O symmetrically"}, {"frequency_cm-1": 917, "symmetry": "A1", "area_percent_of_strongest": 100, "kinetic_energy_and_motion": "O 100%; stretches O–O symmetrically"}], "optical_modes_by_where_symmetry_allows_them": {"Raman": "5A2", "Raman and infrared": "4A1 + 6B1 + 6B2"}, "mean_electronic_permittivity": 2.86}, "structure": {"cell": {"a": 5.862, "b": 6.533, "c": 5.952}, "sites": [["Sr", "4a", 0, 0, 0], ["O", "4a", 0, 0, 0.4729], ["O", "8b", 0.1199, 0.1432, 0.6168]], "relaxed_in": "r²SCAN", "starting_structure": "a calculated one, made by putting other elements into a structure from the Materials Project or the Crystallography Open Database and relaxing it with the learned potential PET-OMat"}, "ground_state": {"method": "r²SCAN", "program": "dft", "energy_above_hull_meV_per_atom": 71, "magnetic_order": "none"}, "notes_on_the_results": {"notes": ["In the vibration at 917 cm⁻¹, with the largest move of an atom taken as 0.1 Å, the first-order changes of length include +0.12 Å for O–O (1.45 Å long) and −0.10 to +0.01 Å for Sr–O (2.51 to 2.94 Å long, and changing most at 2.81).", "For the three strongest lines, the sites with at least 15% of the kinetic energy are: O1 (56%) and O2 (44%) in the A1 line at 917 cm⁻¹; O2 (99%) in the A1 line at 300 cm⁻¹; O1 (56%) and O2 (44%) in the A2 line at 910 cm⁻¹. An element's sites are numbered in the structure's order.", "With a least direct gap of only 2.88 eV in r²SCAN, the Raman strengths are rough, and in our test a gap of 1.2 eV gave ZnO the wrong strongest line. They grow fast as a gap narrows, so any error in the gap shows in them, and a laser of 2.33 eV that is near the real gap, or above it, gives other strengths, by resonance."]}, "run_times": {"this_property": ["r²SCAN DFPT Γ-point phonons, permittivity and Born charges with their ground state (8 atoms, 128 k-points, further k-points of its own for the field's response): 54 s on 4 vCPUs (Intel Xeon 6975P-C).", "r²SCAN DFPT Raman tensors and χ⁽²⁾ with their ground state (8 atoms, 100 k-points, further k-points of its own for the field's response): 17 s on 16 vCPUs (AMD EPYC).", "Together these used 8.1 vCPU-minutes."]}}